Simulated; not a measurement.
{"material": "amorphous SiO₂/largely crystalline HfO₂ with an oxide layer of 50% Mg and 50% U", "family": "dipole layers between amorphous silica and largely crystalline hafnia", "design": {"dopant": "U", "codopant": "Mg", "share": 50}, "added_cations_1e14_per_cm2": {"Mg": 3.63, "U": 3.63}, "method": "Learned potentials made this structure. NEP89 quenched the two films, and PET-MAD relaxed them, and then, with every mass set to 25 u, melted the middle of the stack at 5000 K, held it at 3200 K for 4.5 ps, cooled it to 1400 K in 9 ps and then to 100 K, and relaxed it. r²SCAN at 500 eV (PAW, Γ point, dipole correction) then relaxed it for up to 12 steps, towards 0.12 eV/Å. Atoms tagged 0 stayed where the potentials put them, and those tagged 2 moved as one body. The undoped stacks' and crystalline oxides' values were calculated beforehand in the DFT code, with the same PAW files. A threshold shift is the vacuum step of a blank, which is the same stack with a layer of HfO₂, less this stack's.", "check_against_measurements": "This method missed its check: for six elements, differences between mean shifts were 0.32 V off, where 0.25 was allowed and predicting no change gives 0.44. That supports a large change's direction, and not its size. The other quantities are unchecked. No measured shift was compared for U.", "limits": "There is no silicon channel, gate metal or fixed charge, and the layer was put at the interface by hand. The potentials have no explicit long-range electrostatics. PET-MAD's energies favour large dipoles more than r²SCAN's do, so it probably exaggerates differences between layers. The slab's free faces can set its gap. The melt's height is fixed by an assumed volume for each oxide, which the added thickness mostly repeats.", "note": "This is one small glass. Its step scatters from glass to glass by 0.6 to 1.2 V, depending on the layer, so only the mean of many is a prediction. A state's shares are as the DFT code divides it among the atoms, and another division would give other shares.", "zero_of_the_shifts": "The blank only adds HfO₂ to HfO₂, which should shift nothing, yet its vacuum step lies 0.26 ± 0.05 V from that of the stack with no layer, for an unknown cause. So the zero of these shifts is unsure by about that much, and those from the blank were mostly more negative than the measured ones.", "threshold_shift_of_all_cells_V": {"mean": -0.366, "standard_error": 0.068, "cells": 126, "mean_from_the_stack_with_no_layer": -0.092}, "r2SCAN": {"vacuum_step_hafnia_less_silica_eV": -1.496, "slab_gap_eV": 1.268, "highest_filled_state_shares": {"O": 0.95, "Si": 0.0, "Hf": 0.05, "U": 0.0, "Mg": 0.0}, "lowest_empty_state_shares": {"O": 0.09, "Si": 0.0, "Hf": 0.0, "U": 0.91, "Mg": 0.0}, "threshold_shift_V": -0.004, "largest_force_left_eV_per_angstrom": 0.05, "dopants": {"Mg": {"effective_coordination_number": 3.82, "oxygen_bond_angstrom": 2.024, "share_of_its_oxygens_on_Si": 0.47, "share_of_its_oxygens_on_Hf": 0.53}, "U": {"effective_coordination_number": 4.06, "oxygen_bond_angstrom": 1.976, "share_of_its_oxygens_on_Si": 0.19, "share_of_its_oxygens_on_Hf": 0.62}}, "Si_O_Si_bridges": 41, "oxygens_on_one_Si": 13, "O_O_bonds": 0}, "structure_from_the_learned_potentials": {"cell_angstrom": [10.5, 10.5, 29.0], "elements": "O Si O O O O Si O O O Si O O O Si O O Si O Si O Si O O O Si O Si Si O Si Si O O O O Si O O O O O Si O O O O O Si Si Si Si O O O O O O O O Si O O Si Si Si O O Si O Si O O Hf O Hf Hf Hf Hf O Hf O Hf Hf O O Hf O Hf O Hf O Hf O O Hf O O O Hf O Hf O O O O O O O O O O Hf O O O O O O O O O O O Hf Hf Hf O Hf O O Hf O O O O Hf O Hf O Hf O O O U O O O O O Mg O O Mg O O O O O U O U O O Mg Mg U O", "tags": "010100001001101001000101011101000010001111011110110101011011111010010011112211221221121212112222111112212221122121222111122212211112121112222121111111111111111111111111", "positions_angstrom": [[2.121, 7.28, 5.143], [6.503, 9.476, 9.636], [10.264, 1.556, 7.878], [6.508, 0.082, 13.703], [2.691, 8.242, 7.632], [8.355, 8.876, 6.697], [4.831, 10.38, 6.026], [0.05, 10.174, 5.917], [7.0, 0.478, 9.498], [6.27, 8.581, 8.265], [0.687, 0.964, 6.654], [2.543, 9.339, 11.142], [1.332, 2.977, 9.951], [10.127, 7.461, 5.514], [2.193, 7.791, 11.073], [0.096, 8.623, 7.929], [5.405, 4.219, 6.292], [6.004, 5.184, 9.941], [1.073, 3.748, 7.482], [0.381, 2.865, 8.637], [3.674, 9.359, 5.448], [10.484, 6.308, 12.281], [3.021, 3.514, 5.619], [7.523, 8.775, 10.737], [0.8, 4.905, 5.159], [4.547, 3.229, 15.317], [7.282, 2.626, 12.241], [4.925, 0.45, 13.8], [0.868, 6.426, 5.726], [2.989, 3.759, 15.124], [1.425, 3.586, 5.907], [3.498, 0.993, 8.249], [4.831, 1.484, 5.552], [4.603, 10.494, 7.619], [8.151, 4.42, 7.094], [6.742, 6.724, 6.535], [9.913, 8.779, 6.467], [4.023, 2.496, 7.851], [3.402, 0.875, 9.841], [2.724, 4.321, 11.881], [0.183, 3.735, 15.139], [9.107, 6.913, 11.788], [6.857, 8.356, 6.779], [5.072, 4.819, 11.201], [3.453, 6.824, 11.206], [9.449, 3.393, 9.312], [6.952, 6.344, 10.503], [1.055, 6.288, 7.345], [3.839, 5.478, 12.042], [7.573, 7.398, 11.578], [1.317, 7.613, 8.235], [10.436, 1.374, 12.774], [0.813, 2.128, 5.504], [2.316, 1.113, 16.392], [2.126, 0.716, 7.396], [4.199, 0.418, 12.355], [0.873, 2.725, 12.571], [6.137, 9.443, 5.783], [6.983, 3.888, 9.611], [1.384, 7.31, 9.778], [3.857, 10.264, 10.932], [0.327, 5.035, 11.36], [4.012, 5.945, 13.57], [5.452, 5.758, 6.906], [8.168, 3.943, 8.528], [3.242, 7.932, 6.114], [4.287, 6.706, 6.299], [5.039, 9.357, 10.375], [4.372, 2.923, 6.308], [5.309, 5.519, 8.512], [1.317, 3.736, 11.4], [6.926, 7.476, 13.072], [5.37, 9.706, 17.776], [7.891, 5.734, 18.533], [2.506, 3.354, 21.836], [4.256, 4.768, 22.322], [4.018, 5.724, 18.372], [0.958, 0.092, 17.999], [4.256, 10.016, 22.336], [6.01, 5.88, 22.042], [5.943, 8.936, 19.602], [9.505, 3.35, 21.84], [0.756, 4.766, 22.322], [2.725, 8.51, 19.713], [8.302, 4.742, 14.16], [2.506, 0.628, 22.04], [9.268, 8.683, 19.716], [4.255, 8.642, 23.807], [4.218, 8.719, 16.363], [7.752, 3.393, 23.795], [7.514, 9.0, 14.662], [5.928, 4.923, 18.298], [9.507, 2.1, 23.424], [2.505, 8.602, 21.852], [4.252, 3.396, 23.793], [0.757, 10.014, 22.336], [0.817, 9.379, 19.922], [7.656, 4.574, 20.17], [9.456, 10.174, 18.372], [0.701, 5.444, 18.507], [4.921, 2.044, 14.187], [7.758, 4.766, 22.326], [0.756, 6.2, 23.853], [7.666, 9.856, 20.264], [4.257, 0.957, 23.852], [6.003, 3.356, 21.838], [6.004, 8.604, 21.852], [0.922, 4.421, 20.188], [7.784, 2.637, 15.946], [0.757, 0.956, 23.854], [0.759, 3.395, 23.793], [7.447, 7.627, 19.1], [2.506, 7.347, 23.432], [4.21, 4.595, 20.196], [7.762, 6.2, 23.856], [9.506, 0.623, 22.045], [6.008, 0.628, 22.042], [9.366, 9.439, 13.556], [4.372, 2.138, 19.514], [10.326, 1.714, 17.023], [2.208, 6.715, 19.04], [9.507, 5.878, 22.038], [9.504, 8.6, 21.851], [4.256, 6.201, 23.851], [5.986, 3.391, 19.689], [7.755, 10.014, 22.338], [6.006, 2.104, 23.423], [4.757, 2.611, 16.747], [2.572, 3.081, 19.759], [7.661, 5.992, 16.5], [0.217, 6.068, 13.863], [2.507, 2.105, 23.422], [4.215, 9.822, 20.265], [2.505, 5.88, 22.037], [0.791, 6.042, 16.424], [3.874, 6.648, 16.557], [8.371, 1.152, 17.368], [7.756, 0.955, 23.857], [9.508, 7.346, 23.432], [0.756, 8.642, 23.807], [6.008, 7.349, 23.433], [9.458, 4.666, 17.698], [7.752, 8.64, 23.809], [2.492, 4.291, 18.073], [1.256, 2.308, 15.498], [0.4, 9.767, 16.114], [4.162, 10.109, 14.94], [1.575, 1.518, 19.178], [9.812, 6.853, 19.064], [6.936, 1.89, 18.585], [5.819, 6.253, 14.466], [9.125, 7.738, 15.308], [9.324, 1.818, 13.904], [8.065, 1.399, 10.747], [7.75, 10.324, 16.13], [4.587, 7.436, 19.31], [5.709, 4.269, 14.822], [2.632, 9.322, 17.853], [2.196, 8.108, 14.958], [0.499, 8.864, 14.392], [1.009, 0.538, 13.728], [9.424, 5.654, 15.599], [5.908, 8.05, 15.438], [9.784, 0.941, 11.414], [2.57, 5.942, 15.135], [5.032, 1.17, 17.943], [7.417, 2.744, 14.094], [1.068, 7.581, 12.231]]}, "structure_after_r2SCAN": {"cell_angstrom": [10.5, 10.5, 29.0], "elements": "O Si O O O O Si O O O Si O O O Si O O Si O Si O Si O O O Si O Si Si O Si Si O O O O Si O O O O O Si O O O O O Si Si Si Si O O O O O O O O Si O O Si Si Si O O Si O Si O O Hf O Hf Hf Hf Hf O Hf O Hf Hf O O Hf O Hf O Hf O Hf O O Hf O O O Hf O Hf O O O O O O O O O O Hf O O O O O O O O O O O Hf Hf Hf O Hf O O Hf O O O O Hf O Hf O Hf O O O U O O O O O Mg O O Mg O O O O O U O U O O Mg Mg U O", "tags": "010100001001101001000101011101000010001111011110110101011011111010010011112211221221121212112222111112212221122121222111122212211112121112222121111111111111111111111111", "positions_angstrom": [[2.121, 7.28, 5.143], [6.483, 9.397, 9.66], [10.264, 1.556, 7.878], [6.452, -0.262, 13.584], [2.691, 8.242, 7.632], [8.355, 8.876, 6.697], [4.831, 10.38, 6.026], [0.05, 10.174, 5.917], [6.969, 0.395, 9.531], [6.27, 8.581, 8.265], [0.687, 0.964, 6.654], [2.513, 9.181, 11.063], [1.344, 2.835, 9.934], [10.127, 7.461, 5.514], [2.213, 7.625, 11.03], [0.096, 8.623, 7.929], [5.405, 4.219, 6.292], [5.999, 5.054, 9.893], [1.073, 3.748, 7.482], [0.381, 2.865, 8.637], [3.674, 9.359, 5.448], [10.464, 6.12, 12.193], [3.021, 3.514, 5.619], [7.491, 8.644, 10.736], [0.8, 4.905, 5.159], [4.522, 2.916, 15.257], [7.267, 2.386, 12.206], [4.888, 0.148, 13.743], [0.868, 6.426, 5.726], [2.952, 3.404, 15.021], [1.425, 3.586, 5.907], [3.498, 0.993, 8.249], [4.831, 1.484, 5.552], [4.603, 10.494, 7.619], [8.212, 4.406, 7.046], [6.742, 6.724, 6.535], [9.913, 8.779, 6.467], [4.023, 2.496, 7.851], [3.39, 0.8, 9.837], [2.71, 4.157, 11.865], [0.212, 3.462, 15.088], [9.149, 6.794, 11.644], [6.857, 8.356, 6.779], [5.064, 4.643, 11.138], [3.475, 6.663, 11.179], [9.462, 3.413, 9.299], [6.979, 6.173, 10.471], [1.055, 6.288, 7.345], [3.845, 5.297, 11.992], [7.592, 7.239, 11.518], [1.317, 7.613, 8.235], [10.458, 1.111, 12.704], [0.813, 2.128, 5.504], [2.265, 0.816, 16.352], [2.126, 0.716, 7.396], [4.101, 0.247, 12.341], [0.916, 2.46, 12.544], [6.137, 9.443, 5.783], [6.958, 3.77, 9.498], [1.38, 7.177, 9.746], [3.809, 10.141, 10.888], [0.287, 4.789, 11.37], [4.018, 5.712, 13.532], [5.452, 5.758, 6.906], [8.184, 3.907, 8.469], [3.242, 7.932, 6.114], [4.287, 6.706, 6.299], [5.015, 9.246, 10.371], [4.372, 2.923, 6.308], [5.309, 5.519, 8.512], [1.32, 3.527, 11.406], [6.976, 7.22, 13.026], [5.24, 9.336, 17.663], [7.724, 5.352, 18.407], [2.355, 2.917, 21.693], [4.105, 4.332, 22.179], [3.877, 5.326, 18.229], [0.858, -0.305, 17.926], [4.105, 9.579, 22.193], [5.86, 5.444, 21.899], [5.799, 8.53, 19.474], [9.354, 2.914, 21.697], [0.605, 4.329, 22.179], [2.596, 8.087, 19.595], [8.284, 4.422, 14.04], [2.355, 0.192, 21.897], [9.123, 8.286, 19.58], [4.104, 8.205, 23.664], [4.093, 8.374, 16.252], [7.601, 2.956, 23.652], [7.431, 8.696, 14.598], [5.801, 4.556, 18.155], [9.356, 1.663, 23.281], [2.354, 8.166, 21.709], [4.102, 2.96, 23.65], [0.606, 9.577, 22.193], [0.68, 8.957, 19.771], [7.517, 4.184, 20.018], [9.337, 9.817, 18.247], [0.569, 5.049, 18.413], [4.979, 1.724, 14.181], [7.607, 4.329, 22.183], [0.605, 5.764, 23.71], [7.524, 9.445, 20.115], [4.106, 0.52, 23.71], [5.852, 2.919, 21.695], [5.853, 8.167, 21.71], [0.77, 4.002, 20.048], [7.76, 2.383, 15.88], [0.606, 0.519, 23.711], [0.608, 2.958, 23.65], [7.308, 7.236, 18.941], [2.356, 6.91, 23.288], [4.063, 4.192, 20.036], [7.611, 5.763, 23.713], [9.355, 0.186, 21.902], [5.857, 0.192, 21.899], [9.31, 9.143, 13.48], [4.238, 1.733, 19.381], [10.271, 1.415, 16.91], [2.075, 6.298, 18.903], [9.356, 5.442, 21.895], [9.353, 8.163, 21.708], [4.105, 5.765, 23.708], [5.836, 3.005, 19.553], [7.604, 9.577, 22.195], [5.856, 1.667, 23.28], [4.7, 2.327, 16.703], [2.444, 2.682, 19.624], [7.528, 5.685, 16.307], [0.113, 5.925, 13.791], [2.356, 1.668, 23.279], [4.069, 9.402, 20.126], [2.354, 5.444, 21.894], [0.678, 5.738, 16.326], [3.797, 6.284, 16.433], [8.299, 0.83, 17.301], [7.606, 0.518, 23.714], [9.357, 6.91, 23.288], [0.606, 8.205, 23.664], [5.857, 6.912, 23.29], [9.31, 4.326, 17.522], [7.601, 8.204, 23.666], [2.322, 3.879, 17.911], [1.205, 1.983, 15.441], [0.351, 9.499, 16.01], [4.106, 9.812, 14.871], [1.422, 1.129, 19.09], [9.658, 6.446, 18.943], [6.825, 1.516, 18.474], [5.806, 5.94, 14.479], [9.084, 7.513, 15.316], [9.345, 1.561, 13.847], [8.114, 1.248, 10.714], [7.626, 10.099, 16.018], [4.448, 7.025, 19.17], [5.686, 3.955, 14.756], [2.51, 8.927, 17.736], [2.122, 7.815, 14.909], [0.418, 8.549, 14.318], [0.986, 0.214, 13.648], [9.334, 5.363, 15.523], [5.836, 7.756, 15.362], [9.814, 0.718, 11.334], [2.522, 5.64, 15.012], [4.936, 0.799, 17.808], [7.399, 2.434, 14.045], [1.11, 7.338, 12.193]]}, "run_times": ["melt and quench of 2 cells with the learned potential PET-MAD, 64 runs (168 atoms): 2,465 to 4,937 s each on 4 vCPUs (AMD EPYC, Intel Xeon).", "r²SCAN relaxation, 128 runs (168 atoms): 427 to 2,432 s each on 16 vCPUs (AMD EPYC, Intel Xeon).", "HSE06 single point, 4 runs (168 atoms): 837 to 1,033 s each on 16 vCPUs (AMD EPYC)."]}